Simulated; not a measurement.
{"formula": "Cr3C2", "space_group": "Pnma", "property": "the elastic constants, and the bulk, shear and Young's moduli", "method": {"name": "small strains, starting from the crystal as relaxed in PBE", "program": "our DFT code", "run_in": "PBE", "as_run": ["Our DFT code strained the relaxed crystal, in PBE."], "in_general": "The cell is strained slightly along each independent direction, its atoms are relaxed, and the elastic constants are read from the stresses, in the ground state's own method and magnetic order. The moduli are Hill's means for a dense polycrystal at 0 K. They say how a perfect crystal gives at first, and nothing of when it yields or breaks. Our DFT code, VASP or ABINIT gives the forces and stresses, and our own scripts fit the constants to them. Outside our DFT code they also relax the atoms, and they correct VASP's stress for its cutoff."}, "notes": ["Our DFT code strained the relaxed crystal, in PBE."], "values": {"bulk_modulus_in_GPa": 322, "shear_modulus_in_GPa": 171, "Young's_modulus_in_GPa": 436}, "structure": {"cell": {"a": 5.48, "b": 2.788, "c": 11.461}, "sites": [["Cr", "4c", 0.0162, 0.25, 0.0968], ["Cr", "4c", 0.186, 0.25, 0.7264], ["Cr", "4c", 0.3676, 0.25, 0.9315], ["C", "4c", 0.0988, 0.25, 0.2972], ["C", "4c", 0.2381, 0.25, 0.5485]], "relaxed_in": "PBE", "starting_structure": "a measured one from the Crystallography Open Database"}, "notes_on_the_results": {"notes": ["Elastic constants in GPa (atoms relaxed under strains of about 2%, x along a and y in the plane of a and b): C₁₁ = 486, C₁₂ = 220, C₁₃ = 232, C₂₂ = 563, C₂₃ = 225, C₃₃ = 494, C₄₄ = 235, C₅₅ = 124, C₆₆ = 242.", "A polycrystal, by Hill's mean: bulk modulus 322 GPa, shear modulus 171 GPa, Young's modulus 436 GPa, Poisson's ratio 0.27."]}, "run_times": {"this_calculation": ["Our DFT code, PBE relaxation in a fixed cell for the elastic constants, 6 runs (20 atoms, 1,872 k-points): from 4.3 min (7 steps) to 7.4 min (6 steps) on 16 vCPUs, summing to 35 min."]}}